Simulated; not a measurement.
{"formula": "BaTiO3", "space_group": "P6_3/mmc", "property": "surface energy and band edges", "of": {"face": "(1 0 -1 2)", "terminations": ["2 O, with Ti at 0.13 Å beneath it as cut", "O, with Ba at 0.12 Å beneath it as cut"]}, "method": {"name": "r²SCAN on a slab", "program": "dft"}, "notes": ["The cut breaks 24.5 Ba–O (2.81 to 2.99 Å) and 8.2 Ti–O (1.95 to 2.00 Å) bonds per nm², for the two new faces together.", "The slab's two sides differ, so its energy and stress are their means, and any pair of numbers is in the order of the terminations.", "The slab is bare and stoichiometric. A learned potential (PET-OMat) chose its cut.", "The remaining notes are on the crystal's structure and ground state.", "The crystal lies 8 meV per atom above another structure of this formula, a measured one (COD 9016624) in space group R3m.", "A real form can lie above another if it is made at high pressure or temperature. DFT can also misrank two forms, as r²SCAN puts rutile above anatase, and hcp Co above bcc.", "The gap in r²SCAN is typically 20 to 30% too narrow, by our tests."], "caution": "Some of these results are doubtful; see the notes after them.", "structure": {"cell": {"a": 5.727, "c": 13.954}, "sites": [["Ba", "2b", 0, 0, 0.25], ["Ba", "4f", "1/3", "2/3", 0.097], ["Ti", "2a", 0, 0, 0], ["Ti", "4f", "1/3", "2/3", 0.6537], ["O", "6h", 0.5179, 0.0358, 0.25], ["O", "12k", 0.1652, 0.3304, 0.5806]], "relaxed_in": "r²SCAN", "starting_structure": "a measured one from the Crystallography Open Database", "slab": {"atoms": 150, "thickness_A": 20.2, "surface_cell": {"a": 5.73, "b": 17.12, "gamma": 90.0}}}, "values": {"mean_surface_energy_J_per_m2": null, "ionisation_energy_eV": null, "electron_affinity_eV": null}, "ground_state": {"method": "r²SCAN", "program": "dft", "energy_above_hull_meV_per_atom": 8, "magnetic_order": "none"}, "notes_on_the_results": {"notes": ["As cut, the slab has an electric field inside, from a polar cut or from charge that passes between its sides, and it wasn't relaxed. Another termination of this face needn't have one. Such a field tilts a slab's levels, and makes its energy depend on its thickness. So its figures are unreliable, and none is given as a value."], "on_the_method": {"known_error": "None applies, since it gives no value."}}, "run_times": {"this_property": ["The learned potential PET-OMat, first guess at the structure, which DFT may not use (30 atoms): 10 s on 4 vCPUs (Intel Xeon).", "The learned potential PET-OMat, screening and relaxations of candidate slabs, 7 runs: from 14 s (at most 128 atoms) to 6.7 min (at most 200 atoms, 5 faces) on 16 vCPUs, summing to 23 min.", "r²SCAN single point, 25 runs: from 16 s (90 atoms, 3 k-points, cell with vacuum) to 15 min (150 atoms, 40 k-points, cell with vacuum) on 16 vCPUs (AMD EPYC), summing to 92 min.", "r²SCAN single point, 4 runs (30 atoms): from 17 s (40 k-points) to 35 s (48 k-points) on 4 vCPUs (AMD EPYC), summing to 1.8 min.", "r²SCAN single point, 2 runs (270 atoms, 18 k-points, cell with vacuum): 17 to 21 min each on 32 vCPUs (Intel Xeon).", "r²SCAN relaxation in a fixed cell, 8 runs (cell with vacuum): from 28 s (90 atoms, 6 k-points, 6 steps) to 3.0 min (150 atoms, 6 k-points, 10 steps) on 16 vCPUs (AMD EPYC), summing to 12 min.", "r²SCAN single point with band energies, 4 runs (150 atoms, 8 k-points, bands at 18 k-points, cell with vacuum): 2.7 to 5.3 min each on 16 vCPUs (AMD EPYC), summing to 16 min.", "r²SCAN single point with band energies (30 atoms, 32 k-points, bands at 1 k-point): 17 s on 4 vCPUs (AMD EPYC).", "HSE06 single point (30 atoms, 32 k-points): 21 s on 16 vCPUs (AMD EPYC).", "HSE06 single point, 4 runs (90 atoms, 3 k-points, cell with vacuum): 2.0 to 3.2 min each on 16 vCPUs (AMD EPYC), summing to 9.8 min.", "Together these used 61 vCPU-hours.", "These runs were for 9 cuts of its faces together."]}}